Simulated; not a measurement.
{"formula": "Rb2S", "space_group": "Fm-3m", "property": "relaxed structure and ground state", "method": {"name": "MS2", "program": "VASP 6.6.1", "in_general": "The crystal is relaxed with density functional theory in VASP, a plane-wave PAW code, using MS2, a meta-GGA functional, with spin. DFT starts from a learned potential's guess (PET-MAD or PET-OMat) where that lies near the starting structure, and from the starting structure too where the guess goes far. A few collinear magnetic orders are tried wherever a moment survives, and the relaxation keeps the starting symmetry unless such an order lowers it. All this is at 0 K, for perfectly ordered crystals, without zero-point energy, spin–orbit coupling, a Hubbard U or long-range dispersion forces. VASP gives the energies, forces and stresses, and our own optimiser moves the atoms and the cell, with the stress corrected for the finite cutoff. In our tests, runs on one structure settled in states up to 0.17 eV per atom apart, and volumes were up to 8% too small."}, "structure": {"cell": {"a": 7.713}, "sites": [["Rb", "8c", 0.25, 0.25, 0.25], ["S", "4a", 0, 0, 0]], "relaxed_in": "MS2", "starting_structure": "a measured one from the Crystallography Open Database", "before_relaxation": {"space_group": "Fm-3m", "cell": {"a": 7.65}, "sites": [["Rb", "8c", 0.25, 0.25, 0.25], ["S", "4a", 0, 0, 0]]}}, "values": {"volume_Å3_per_atom": 38.24, "density_g_per_cm3": 2.94, "formation_energy_eV_per_atom": -1.116, "band_gap_eV": 2.36, "least_direct_gap_eV": 2.74, "magnetic_order": "none"}, "measured": ["Measured at an unlisted temperature: a = 7.650 Å (Wyckoff, Crystal Structures, volume 1, 1963; COD 9009068). The relaxed volume is 2.5% larger."], "notes_on_the_results": {"notes": ["Relaxed Rb₂S: space group Fm-3m, 3 atoms in the primitive cell, 38.24 Å³ per atom, 2.94 g/cm³", "Neighbours: Rb has 4 S at 3.34 Å [RbS₄ tetrahedron]. S has 8 Rb at 3.34 Å [SRb₈ cube]. The shortest Rb–Rb distance is 3.86 Å.", "Formation energy: −1.116 eV per atom, from bcc Rb (space group Im-3m) and orthorhombic S₈ (space group Fddd).", "Magnetism: no moments survive from a start with parallel spins.", "Band gap (MS2): 2.36 eV, indirect, from X to Γ. The least direct gap is 2.74 eV, at Γ."]}, "run_times": {"this_calculation": ["VASP, MS2 single point (3 atoms, 4×4×4 k-mesh, spin-polarised, light settings): 44 s on 4 vCPUs (Intel Xeon).", "The learned potential PET-OMat, finite-difference Hessian to precondition DFT's relaxation, 2 runs (3 atoms): 7 to 12 s each on 4 vCPUs.", "VASP, MS2 relaxation, 2 runs (3 atoms, 3 steps): 67 s (4×4×4 k-mesh) and 1.8 min (6×6×6 k-mesh) on 4 vCPUs.", "VASP, MS2 single point with band energies (3 atoms, 5×5×5 k-mesh, bands at 38 k-points): 88 s on 4 vCPUs (AMD EPYC).", "Together these used 22 vCPU-minutes."]}}